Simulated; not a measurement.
{"formula": "Mg2CuAu4Sn", "space_group": "R-3m", "property": "orbital make-up of the electronic states", "method": {"name": "r²SCAN, with Löwdin's projections of the states", "program": "our DFT code", "known_error": "In our tests on 61 crystals, our DFT code and VASP agreed within 0.05 eV on a centre and 1 point on a share nine times in ten, but another choice of orbitals often changes a share by 10 to 60% of itself, and typically moves a centre by 0.1 eV, or by 0.3 for an early metal's d and 0.7 for a metal's p."}, "notes": ["Our DFT code projects the states on free atoms' orbitals, made orthogonal by Löwdin's method, and our own script averages over energy, so counts and shares are approximate.", "A shell's centre is the mean energy of the middle 80% of its filled states, over all its element's atoms, and its marks are the means around their 10% and 90% points. Its count includes its share of the bonds, so a formally empty shell has one too.", "Energies are from the Fermi level, and states are counted down to −12 eV, or −17 for Sn 5s and Sn 5p. A shell may have gaps between its marks, so its centre is a mean and needn't be a level. Weight in a distant band can pull a mark far out, and the centre too.", "Densities of states are of both spins, and are converged to about 5%, except beside narrow peaks and in dips. Those at the Fermi level are averaged over about 0.1 eV, so beside a steep edge they take in its tail.", "These states are calculated without spin–orbit coupling, which would split Au 5d and Sn 5p."], "caution": "Some of these results are doubtful; see the notes after them.", "values": {"filled_shells": {"Cu 3d": {"electrons_per_atom": 9.8, "centre_eV": -2.55, "lower_mark_eV": -4.3, "upper_mark_eV": -2.0}, "Au 5d": {"electrons_per_atom": 9.8, "centre_eV": -5.08, "lower_mark_eV": -6.3, "upper_mark_eV": -3.4}, "Sn 5s": {"electrons_per_atom": 1.7, "centre_eV": -7.58, "lower_mark_eV": -10.2, "upper_mark_eV": -1.7}, "Sn 5p": {"electrons_per_atom": 3.4, "centre_eV": -3.85, "lower_mark_eV": -7.2, "upper_mark_eV": -0.7}}, "states_at_the_fermi_level_per_eV_per_atom": 0.27, "mean_states_per_eV_per_atom_in_ranges_from_the_fermi_level": {"−1.5 to 0 eV": 0.29, "−0.3 to 0 eV": 0.26, "0 to 0.3 eV": 0.28, "0 to 1.5 eV": 0.26}, "shares_at_the_fermi_level_percent": {"Sn 5p": 21, "Au 5d": 11, "Cu 3d": 5, "Sn 5s": 4, "the rest": 60}, "states_at_the_fermi_level_per_eV_per_atom_of_its_element": {"Cu 3d": 0.098, "Au 5d": 0.058, "Sn 5s": 0.079, "Sn 5p": 0.44}}, "structure": {"cell": {"a": 4.572, "c": 23.277}, "sites": [["Mg", "6c", 0, 0, 0.2531], ["Cu", "3a", 0, 0, 0], ["Au", "6c", 0, 0, 0.1155], ["Au", "6c", 0, 0, 0.3687], ["Sn", "3b", 0, 0, 0.5]], "relaxed_in": "r²SCAN", "starting_structure": "a calculated one from the Alexandria database"}, "ground_state": {"method": "r²SCAN", "program": "our DFT code", "energy_above_hull_meV_per_atom": 68, "magnetic_order": "none"}, "notes_on_the_results": {"notes": ["Within 1.5 eV of the Fermi level the density of states, per eV and atom and averaged over about 0.1 eV, is highest (0.35) at the lower end of that range. Within 1.5 eV of the Fermi level it is lowest (0.23) at +0.70 eV.", "The rest of the states lies in shells that aren't named, such as most elements' outer s, or in no orbital, as between the atoms. At the Fermi level it is so large that the named shells are a poor description. Most metals' empty p shells aren't projected on, so their neighbours' counts and shares take in part of that weight."]}, "run_times": {"this_property": ["Our DFT code, r²SCAN single point with density of states (8 atoms, 9×9×9 k-mesh, 17×17×17 k-mesh for the density of states): 29 s on 16 vCPUs (AMD EPYC)."]}}